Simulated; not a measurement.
{"formula": "ZnV2O6", "space_group": "Amm2", "property": "spin–orbit splittings at the band edges", "method": {"name": "r²SCAN with spin–orbit coupling", "program": "dft", "known_error": "In our tests on 11 semiconductors with no atom heavier than tellurium, r²SCAN's split-off energies were typically 5% under the measured ones (in Carrier and Wei, arXiv:cond-mat/0403409), while its gaps are usually too narrow, and its spin splittings have had only one test against measurement (Sakano et al., arXiv:1205.3005)."}, "notes": ["The bands, and so the gap, were made self-consistent with spin–orbit coupling, with no atom moved.", "Coordinates of k are in the reciprocal axes of the conventional cell.", "The remaining notes are on the crystal's structure and ground state.", "The gap in r²SCAN is typically 20 to 30% too narrow, by our tests."], "caution": "The crystal's structure or ground state is in some doubt; see the notes after the results.", "structure": {"cell": {"a": 5.144, "b": 5.38, "c": 9.646}, "sites": [["Zn", "2a", 0, 0, 0], ["V", "2a", 0, 0, 0.3695], ["V", "2b", 0.5, 0, 0.4938], ["O", "2a", 0, 0, 0.1995], ["O", "2b", 0.5, 0, 0.6566], ["O", "8f", 0.2426, 0.2236, 0.4341]], "relaxed_in": "r²SCAN", "starting_structure": "a calculated one from the Alexandria database"}, "values": {"r²SCAN_gap_without_the_coupling_eV": 1.94, "r²SCAN_gap_with_the_coupling_eV": 1.94, "valence_top_at": "zone-boundary point k = (0, 0, 1)", "conduction_bottom_at": "Γ", "valence_spin_splitting_meV": 0, "valence_spin_splitting_coefficient_α_eV_Å": "under 0.05", "conduction_spin_splitting_meV": 0, "conduction_spin_splitting_coefficient_α_eV_Å": "under 0.05"}, "measured": ["Measured on ZnV2O6 (C2/m): band gap 2.09 eV (powder, diffuse reflectance)."], "ground_state": {"method": "r²SCAN", "program": "dft", "energy_above_hull_meV_per_atom": 82, "magnetic_order": "none"}, "notes_on_the_results": {"notes": ["Without the coupling, neither edge is a threefold level that lies clear of the other bands, so no split-off energy is given.", "Spins at the valence edge: the band's two branches lie within 1 meV of each other. Near the zone-boundary point k = (0, 0, 1) they have no splitting that is linear in k, or one with a coefficient under 0.05 eV Å. The fit gives about 0.012, which is too small to be resolved here.", "Spins at the conduction edge: the band's two branches lie within 1 meV of each other. Near Γ they have no splitting that is linear in k, or one with a coefficient under 0.05 eV Å. The fit gives about 0.007, which is too small to be resolved here.", "The remaining notes are on the crystal's structure and ground state.", "Another structure of this formula, one from the Materials Project in space group C2/m, lies 77 meV per atom below the crystal."]}, "run_times": {"this_property": ["r²SCAN+SOC single point with band energies (9 atoms, 72 k-points, with a search for the band edges over many further k-points): 15 s on 16 vCPUs (AMD EPYC)."]}}